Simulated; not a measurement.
{"formula": "Cu3PSe4", "space_group": "I-42m", "property": "point defect", "of": {"defect": "Cr on Cu's site", "site": ["Cu", "4d", 0, 0.5, 0.25]}, "method": {"name": "DD-RSH-CAM supercell at one k-point, with the atoms held where r²SCAN left them after a search in PBEsol, and corrected for its size", "program": "Our DFT code for the hybrid's energies, with VASP 6.6.1 for the search and the defect's orbitals, our DFT code for the band gap and the permittivities, and pydefect 0.10.1 for the correction", "known_error": "Only four levels of V to Ni in semiconductors were checked, which were 0.5 eV from measured ones on average and up to 1.2. Those checks against measurement, and any on this hybrid's levels in the notes, took its energies from VASP, and weren't repeated with our DFT code's, which are used here."}, "notes": ["Where Cr has a partly filled d or f shell, its levels are less sure, since its structures and spins come from semilocal functionals, and a hybrid too can misplace such a shell.", "Only the nearest neighbours are listed, so longer bonds may be left out.", "The remaining notes are on the crystal's structure and ground state.", "r²SCAN puts Cu's and Ag's filled d levels too high, so such a compound's gap is typically 0.6 to 1.1 eV too narrow, and can close."], "caution": "Some of these results are doubtful; see the notes after them.", "values": {"host_band_gap_eV": 1.05, "stable_charges": [1, 0], "transition_levels": [{"charges": "+1/0", "above_valence_band_eV": 0.9, "below_conduction_band_eV": 0.15}]}, "structure": {"cell": {"a": 5.497, "c": 10.826}, "sites": [["Cu", "2a", 0, 0, 0], ["Cu", "4d", 0, 0.5, 0.25], ["P", "2b", 0, 0, 0.5], ["Se", "8i", 0.239, 0.239, 0.3767]], "relaxed_in": "r²SCAN", "starting_structure": "a calculated one from the Open Quantum Materials Database"}, "ground_state": {"method": "r²SCAN", "program": "our DFT code", "energy_above_hull_meV_per_atom": 0, "magnetic_order": "none"}, "notes_on_the_results": {"notes": ["Those differ slightly, which adds to the error of any difference between the runs, and can by itself fail a check.", "Charges from +3 to −3 were calculated, in a supercell of 48 atoms whose images lie 10.2 Å apart. There, at one mean-value k-point, away from Γ, VASP relaxed 42 defect structures with PBEsol, and then, with r²SCAN, the best at each charge that the defect held. A relaxation stops, often at its first step in the second functional, once it is predicted to gain under 4 meV more in the first or 8 meV in the second, and that gain is counted. One that runs out of steps may have up to 50 meV left. The size correction (after Kumagai and Oba) uses a static permittivity of 14.1 to 14.2 by axis, from our DFT code's perturbation theory with r²SCAN. That functional gives this crystal a direct gap of only 0.28 eV, so the permittivity is a rough one, from a coarse k-mesh that avoids the points of high symmetry. Of two sites it is on the one that is lowest at a charge of +3, by 0.14 eV in PBEsol. Its other charges were started only there, and on another site its levels may differ.", "VASP then ran DD-RSH-CAM on four of the defect's structures and on the perfect cell, with the atoms held. Those are the states that were stable in r²SCAN or might become so, with any other spin that lay lowest in PBEsol but that neither of the two could hold, and the hybrid hasn't tested any other charge. The valence-band top is the perfect cell's highest level, moved by r²SCAN's step from its k-point to the true top, and the gap of 1.0 eV is DD-RSH-CAM's by our DFT code. DD-RSH-CAM's share of exact exchange falls from 100% at short range to 6% at long range, which is the inverse of the crystal's electronic permittivity, and is half way between at 0.4 Å. In our tests DD-RSH-CAM gives Cu₂O its measured gap, but makes those of CuCl, CuBr and CuI 0.5 to 0.8 eV too wide. Our DFT code then ran each of VASP's DD-RSH-CAM supercells again, with its own PAW files, starting from VASP's spins, and sought no other spin. The hybrid's energies and forces, the potentials for its size corrections and the perfect cell's levels are all our DFT code's. VASP's runs give only the shapes and heights of the defect's orbitals, which decide whether a state counts, and the atoms' shares of the spin.", "As the Fermi level rises through the gap, the defect's charge goes from +1 to 0. (+1/0) lies 0.90 eV above the valence-band top and 0.15 eV below the conduction-band bottom. No negative state was found to be stable in the gap.", "Counting from the valence-band top, the study from r²SCAN's energies, in HSE06's gap of 1.0 eV, has (+1/0) at 0.65 eV. That puts (+1/0) 0.30 eV below HSE06's conduction-band bottom.", "At a charge of +1, with four unpaired electrons and 95% of the atoms' spin on one Cr, it has 4 Se at 2.45 to 2.53 Å, where Cu had 4 Se at 2.38 Å. At a charge of 0, with five unpaired electrons and 91% of the atoms' spin on one Cr, it has 4 Se at 2.49 Å, where Cu had 4 Se at 2.38 Å.", "In DD-RSH-CAM some of the charge is in a band at a charge of +3, so that state is left out.", "Another form of this crystal is 4 meV per atom lower, so this one may be unstable to a distortion that this supercell can't hold."]}, "run_times": {"this_property": ["Our DFT code, r²SCAN DFPT permittivity and Born charges with their ground state (8 atoms, 245 k-points, further k-points of its own for the field's response): 52 s on 16 vCPUs (AMD EPYC).", "Our DFT code, RPA@r²SCAN dielectric matrix at one q-point with its ground state (8 atoms, 4 k-points, 682 empty bands, 150 eV screening cutoff): 12 s on 16 vCPUs (AMD EPYC).", "Our DFT code, DD-RSH-CAM single point (8 atoms, 5×5×5 k-mesh): 72 s on 16 vCPUs (AMD EPYC).", "Our DFT code, DD-RSH-CAM's screened stand-in single point with band energies (8 atoms, 5×5×5 k-mesh, bands at 3 k-points): 1.7 min on 16 vCPUs (AMD EPYC).", "Our DFT code, r²SCAN single point (8 atoms, 75 k-points): 7 s on 4 vCPUs (AMD EPYC).", "Our DFT code, HSE06 single point with band energies (8 atoms, 5×5×5 k-mesh, bands at 3 k-points): 78 s on 16 vCPUs (AMD EPYC).", "Our DFT code, HSE06 single point (8 atoms, 5×5×5 k-mesh): 36 s on 16 vCPUs (AMD EPYC).", "Our DFT code, r²SCAN single point with band energies (8 atoms, 147 k-points, bands at 4 k-points): 11 s on 4 vCPUs (AMD EPYC).", "Our DFT code, r²SCAN DFPT permittivity and Born charges with their ground state (8 atoms, 75 k-points): 13 min on 4 vCPUs (AMD EPYC).", "Our DFT code, r²SCAN DFPT Γ-point phonons with their ground state (8 atoms, 75 k-points): 15 min on 16 vCPUs (AMD EPYC).", "pydefect, finite-size charge corrections, 52 runs: 2 to 3 s each on 4 vCPUs, summing to 1.8 min.", "Our DFT code, DD-RSH-CAM single point of a supercell, 5 runs (48 atoms, 1 k-point): from 1.8 min to 26 min (spin-polarised) on 4 vCPUs (Intel Xeon), summing to 58 min.", "Its runs, timed or not, include those on the perfect crystal, and the semilocal search for the defect's structures."]}}